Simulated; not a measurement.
{"formula": "Li4FeNbTe2O12", "space_group": "P1", "property": "relaxed structure and formation energy", "method": {"name": "r²SCAN+U (U = 2.5 eV on Fe)", "program": "dft", "known_error": "On oxides and halides with a U in our tests, it missed measured formation enthalpies by 0.03 eV per atom and volumes by 1% on average. Its competing phases and elements may have used any of our builds. Put on one zero, their energies agreed within 0.13 meV per atom in nine of ten, but about one magnetic run in fifty ended in another state."}, "notes": ["The values with spin–orbit coupling rest on a further run, with no atom moved and the spins started along c. All the others leave it out.", "The hull is built from a list of measured and predicted phases of these elements, in the same method. Most of those were relaxed by a learned potential and then loosely by DFT, which in a few left the potential's cell as it was.", "The energies of the metals with a U, and of O₂, F₂ and Cl₂, each have a shift that is fitted to measured formation enthalpies.", "A label such as Li1 counts that element's sites, in the structure's order.", "Our list of phases has no other structure of this formula, so none was compared.", "The relaxed crystal is itself among the listed phases, one from the Materials Project.", "In our tests on oxides, the gap in r²SCAN with a U missed measured ones by 0.5 eV on average, and was about as often too wide as too narrow.", "r²SCAN+U can choose the wrong magnetic order, or give one to a crystal that really has none."], "caution": "Some of these results are doubtful; see the notes after them.", "values": {"formation_energy_eV_per_atom": -1.973, "energy_above_hull_meV_per_atom": 13, "band_gap_eV": 2.39, "density_g_per_cm3": 5.1, "volume_Å3_per_atom": 10.15, "magnetic_order": "antiferromagnetic", "kind_of_order_is_decided_in_this_method": true, "net_moment_μB_per_formula_unit": 0.0, "formation_energy_with_spin_orbit_eV_per_atom": -1.966, "band_gap_with_spin_orbit_eV": 2.39, "dimensions_of_bonding": 3, "is_polar": true, "nearest_neighbours_Å": {"Te–O": 1.88, "Li–O": 1.91, "Nb–O": 1.93, "Fe–O": 1.95}, "neighbours": {"Li1 and Li3": "6 O (3 at 1.91 to 2.01 and 3 at 2.29 to 2.47 Å) [LiO₆ octahedron, uneven bonds, angles 68 to 119°]", "Li2": "6 O at 1.99 to 2.17 Å [LiO₆ octahedron, angles 78 to 108°]", "Li4": "6 O at 1.93 to 2.43 Å [LiO₆ octahedron, uneven bonds, angles 68 to 117°]", "Fe": "6 O at 1.95 to 2.11 Å [FeO₆ octahedron, angles 84 to 97°]", "Nb": "6 O at 1.93 to 2.01 Å [NbO₆ octahedron, angles 86 to 94°]", "Te1 and Te2": "6 O at 1.88 to 1.98 Å [TeO₆ octahedron, angles 87 to 94°]", "O1, O3 and O8": "1 Te at 1.90 to 1.91 Å, 2 Li (1 at 1.91 to 1.99 and 1 at 2.24 to 2.38 Å) and 1 Fe at 1.95 to 2.01 Å", "O2, O6, O7 and O9": "1 Nb at 1.93 to 2.01 Å, 1 Te at 1.93 to 1.98 Å and 2 Li (1 at 1.97 to 2.08 and 1 at 2.33 to 2.47 Å)", "O4": "1 Te at 1.91 Å, 3 Li (1 at 1.93, 1 at 2.17 and 1 at 2.42 Å) and 1 Fe at 2.06 Å", "O5 and O11": "1 Te at 1.92 to 1.94 Å, 1 Nb at 1.97 to 2.01 Å and 1 Li at 2.01 to 2.05 Å", "O10": "1 Te at 1.90 Å, 3 Li (1 at 1.92, 1 at 2.17 and 1 at 2.44 Å) and 1 Fe at 2.11 Å", "O12": "1 Te at 1.88 Å, 2 Li at 1.98 and 2.15 Å and 1 Fe at 2.08 Å"}, "shortest_distances_of_other_pairs_Å": {"Li–Fe": 2.75, "Li–Nb": 3.08, "Li–Li": 3.11}, "lowest_mixture_of_other_formulas": [{"formula": "Li2TeO4", "space_group": "P4_122", "share_of_atoms": 0.525, "formation_energy_eV_per_atom": -1.764, "structure_is_from": "the Materials Project"}, {"formula": "LiNbO3", "space_group": "R3c", "share_of_atoms": 0.25, "formation_energy_eV_per_atom": -2.885, "structure_is_from": "the Materials Project"}, {"formula": "Fe2TeO6", "space_group": "P4_2/mnm", "share_of_atoms": 0.225, "formation_energy_eV_per_atom": -1.507, "structure_is_from": "the Materials Project"}], "energy_above_that_mixture_meV_per_atom": 13}, "structure": {"cell": {"a": 5.09, "b": 5.394, "c": 7.419, "alpha": 85.56, "beta": 89.89, "gamma": 89.93}, "sites": [["Li", "1a", 0, 0, 0], ["Li", "1a", 0.0044, 0.0303, 0.5373], ["Li", "1a", 0.5013, 0.3637, 0.9437], ["Li", "1a", 0.5076, 0.4785, 0.5261], ["Fe", "1a", 0.0031, 0.4442, 0.7315], ["Nb", "1a", 0.5035, 0.9204, 0.2369], ["Te", "1a", 0.0039, 0.4284, 0.2288], ["Te", "1a", 0.4997, 0.9219, 0.7334], ["O", "1a", 0.1286, 0.4082, 0.9893], ["O", "1a", 0.1884, 0.1119, 0.2891], ["O", "1a", 0.2001, 0.7447, 0.6587], ["O", "1a", 0.3151, 0.2241, 0.6688], ["O", "1a", 0.3181, 0.603, 0.2936], ["O", "1a", 0.3774, 0.9294, 0.98], ["O", "1a", 0.6313, 0.9142, 0.4824], ["O", "1a", 0.6694, 0.6089, 0.7825], ["O", "1a", 0.704, 0.2296, 0.16], ["O", "1a", 0.8045, 0.1045, 0.7866], ["O", "1a", 0.8238, 0.7342, 0.1628], ["O", "1a", 0.8786, 0.4073, 0.4686]], "relaxed_in": "r²SCAN+U (U = 2.5 eV on Fe)", "before_relaxation": {"source": "a calculated one from the Alexandria database", "space_group": "P1", "cell": {"a": 5.176, "b": 5.45, "c": 7.537, "alpha": 85.95, "beta": 89.87, "gamma": 89.98}, "sites": [["Li", "1a", 0, 0, 0], ["Li", "1a", 0.0031, 0.0241, 0.5398], ["Li", "1a", 0.4995, 0.4415, 0.9826], ["Li", "1a", 0.5036, 0.4849, 0.5317], ["Fe", "1a", 0.0018, 0.4414, 0.7342], ["Nb", "1a", 0.4998, 0.9231, 0.2382], ["Te", "1a", 0.0006, 0.4274, 0.2321], ["Te", "1a", 0.4986, 0.9265, 0.7348], ["O", "1a", 0.1235, 0.401, 0.9924], ["O", "1a", 0.1816, 0.1073, 0.2892], ["O", "1a", 0.2045, 0.7386, 0.6601], ["O", "1a", 0.3089, 0.2217, 0.6666], ["O", "1a", 0.3175, 0.5983, 0.2922], ["O", "1a", 0.3766, 0.9153, 0.9809], ["O", "1a", 0.6273, 0.9139, 0.4816], ["O", "1a", 0.6715, 0.6115, 0.7805], ["O", "1a", 0.699, 0.2298, 0.1613], ["O", "1a", 0.8083, 0.1032, 0.7829], ["O", "1a", 0.8179, 0.7296, 0.1613], ["O", "1a", 0.8769, 0.4075, 0.4707]]}}, "notes_on_the_results": {"notes": ["DFT reaches this structure both by itself and after a learned potential has taken the relaxation's first steps. No distortion of lower symmetry was looked for, except any that an order of spins or orbitals brings, so the crystal may be unstable against one.", "The crystal's relaxation moved far from the starting structure.", "Through its 6 O, each Li shares faces with 0 to 1 Fe and 0 to 1 Te, edges with 0 to 3 Li, 0 to 2 Fe, 0 to 2 Nb and 0 to 3 Te, and corners with 2 to 8 Li (Li–O–Li 113 to 149°), 0 to 1 Fe, 0 to 2 Nb and 0 to 3 Te. Through its 6 O, Fe shares a face with 1 Li, edges with 5 Li, and corners with 1 Li and 6 Te. Through its 6 O, Nb shares edges with 4 Li, and corners with 2 Li and 6 Te. Through its 6 O, Te1 shares a face with 1 Li, an edge with 1 Li, and corners with 5 Li, 2 Fe and 4 Nb. Through its 6 O, Te2 shares faces with 2 Li, edges with 2 Li, and corners with 4 Li, 4 Fe and 2 Nb.", "The formation energy is relative to bcc Li, Fe's fitted energy, bcc Nb, trigonal Te and O₂'s fitted energy.", "Occupations of the d shells' natural orbitals, out of 1 for each spin, with U = 2.5 eV on Fe: Fe, majority 1.00 × 3, 0.99 × 2 and minority 0.24, 0.23, 0.11, 0.09 × 2.", "Whether the band gap is direct is left open, since the calculated cell, of 40 atoms, is nearly 4 copies of a smaller one, whose bands it folds together."]}, "run_times": {"relaxation_and_ground_state": ["The learned potential PET-OMat, first guess at the structure, which DFT may not use (20 atoms): 10 s on 4 vCPUs (Intel Xeon).", "r²SCAN+U single point, 12 runs (spin-polarised): from 11 s (20 atoms, 54 k-points) to 83 s (40 atoms, 96 k-points) on 16 vCPUs (AMD EPYC), summing to 4.2 min.", "r²SCAN+U single point, 5 runs (20 atoms, light settings): from 15 s (32 k-points) to 21 s (32 k-points, spin-polarised) on 4 vCPUs (AMD EPYC), summing to 95 s.", "r²SCAN+U relaxation, 2 runs (20 atoms, spin-polarised): 20 s (32 k-points, 8 steps) and 21 s (54 k-points, 6 steps) on 16 vCPUs (AMD EPYC).", "r²SCAN+U single point with band energies, 3 runs (40 atoms, spin-polarised): from 16 s (16 k-points, bands at 13 k-points) to 81 s (96 k-points, bands at 29 k-points) on 16 vCPUs (AMD EPYC), summing to 2.9 min.", "r²SCAN+U+SOC single point with band energies (40 atoms, 16 k-points, bands at 13 k-points): 67 s on 16 vCPUs (AMD EPYC).", "Together these used 2.5 vCPU-hours."]}}